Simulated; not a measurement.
{"formula": "SiC", "space_group": "R3m", "property": "point defect", "of": {"defect": "As on Si's site", "site": ["Si", "3a", 0, 0, 0.2668]}, "method": {"name": "r²SCAN supercell at one k-point, searched from several starting structures in PBEsol, corrected for its size, and set against HSE06's band edges", "program": "VASP 6.6.1, with our DFT code for the band edges and the permittivity, and pydefect 0.10.1 for the correction", "known_error": "Twenty donors' levels were 0.15 eV from measured ones on average, but the seven deeper than 0.1 eV were 0.4 off and the worst 1.4; formation energies were 0.5 eV off for Schottky and Frenkel pairs, nearly all in halides, and a like calculation of neutral oxygen vacancies was 0.8 eV off."}, "notes": ["Charges from +1 to −1 were calculated, in a supercell of 120 atoms whose images lie 10.7 Å apart. There, at one mean-value k-point, away from Γ, VASP relaxed ten defect structures with PBEsol, and then, with r²SCAN, the best at each charge that the defect held. A relaxation stops, often at its first step in the second functional, once it is predicted to gain under 4 meV more in the first or 8 meV in the second, and that gain is counted. One that runs out of steps may have up to 50 meV left. The size correction (after Kumagai and Oba) uses a static permittivity of 9.8 to 10.3 by axis. Of three sites it is on the one that is lowest at a charge of +1, by 0.02 and 0.03 eV in PBEsol. Its other charges were started only there, and on another site its levels may differ. Of the five sites that Si has, only three were calculated.", "The remaining notes are on the crystal's structure and ground state.", "The gap in r²SCAN is typically 20 to 30% too narrow, by our tests."], "caution": "Some of these results are doubtful; see the notes after them.", "structure": {"cell": {"a": 3.078, "c": 37.775}, "sites": [["Si", "3a", 0, 0, 0], ["Si", "3a", 0, 0, 0.1334], ["Si", "3a", 0, 0, 0.2668], ["Si", "3a", 0, 0, 0.5334], ["Si", "3a", 0, 0, 0.7334], ["C", "3a", 0, 0, 0.05], ["C", "3a", 0, 0, 0.1833], ["C", "3a", 0, 0, 0.3167], ["C", "3a", 0, 0, 0.5835], ["C", "3a", 0, 0, 0.7835]], "relaxed_in": "r²SCAN", "starting_structure": "a calculated one from the Materials Project"}, "values": {"host_band_gap_eV": 2.85, "stable_charges": [1, 0], "transition_levels": [{"charges": "+1/0", "above_valence_band_eV": 2.81, "below_conduction_band_eV": 0.05, "kind": "shallow donor"}], "formation_energy_with_fermi_level_at_valence_band_top_eV": {"+1": 0.1, "0": 2.9}, "formation_energy_with_fermi_level_in_mid_gap_eV": 1.52, "growth_for_these_energies": {"favours_the_defect": "most", "chemical_potentials_from_elements_at_0_K_eV": {"As": 0.0, "Si": -0.6}, "in_equilibrium_with": ["elemental As", "elemental C"]}}, "measured": ["Measured on SiC (4H, P63mc): defect level below the conduction band 0.067 eV (for As, donor, hexagonal site, Hall effect).", "Measured on SiC (4H, P63mc): defect level below the conduction band 127 meV (for As, donor, cubic site).", "Measured on SiC (4H, P63mc): defect level below the conduction band 67 meV (for As, donor, hexagonal site, Hall effect).", "Measured on SiC (4H, P63mc): defect level below the conduction band 67 meV, or 0.067 eV (for As, donor, hexagonal site, Hall effect)."], "ground_state": {"method": "r²SCAN", "program": "our DFT code", "energy_above_hull_meV_per_atom": 0, "magnetic_order": "none"}, "notes_on_the_results": {"notes": ["Aligned by the mean electrostatic potential, HSE06's valence-band top lies 0.49 eV below r²SCAN's, and its conduction-band bottom 0.03 eV above r²SCAN's, whose gap is 2.34 eV with the supercell's settings. Unless it is said below, a deep level stays put while those edges move, so its depth changes by that edge's shift.", "The level (+1/0) is shallow: no deeper state of its electron was found by a search that began in PBEsol, and a hydrogen-like model with a calculated band mass of 0.36 free-electron masses binds it by roughly 0.049 eV.", "At a charge of +1, it has 4 C at 1.93 Å, where Si had 4 C at 1.89 Å.", "At a charge of −1 the extra electrons spread widely from each of the search's usual starting structures that settled in PBEsol, whose conduction band lies too low. So four distorted starting structures were relaxed again at a k-point where that band lies 0.66 eV higher. None gave a settled structure with those electrons localised in the gap. A DX centre isn't ruled out.", "Only the nearest neighbours are listed, so longer bonds may be left out. HSE06 often makes so wide a gap too narrow, by a few tenths of an eV or, in the widest, by over 2 eV, so levels may lie further from one edge or both than is given, and one just inside the true gap may be missed. The edges' error also passes into the formation energies of charged states, and of those with a shallow or localised carrier.", "The remaining notes are on the crystal's structure and ground state.", "Another structure of this formula is level with the crystal within the error of its estimate. The estimate rests on a stored DFT result in VASP's r²SCAN, shifted by a fit to the scale of our DFT code's r²SCAN. Only the shift depends on a structure that a learned potential relaxed."]}, "run_times": {"this_property": ["Our DFT code, r²SCAN single point (10 atoms, 121 k-points): 5 s on 4 vCPUs (AMD EPYC).", "Our DFT code, HSE06 single point with band energies (10 atoms, 121 k-points, bands at 2 k-points): 2.6 min on 16 vCPUs (AMD EPYC).", "Our DFT code, r²SCAN single point with band energies (10 atoms, 200 k-points, bands at 4 k-points): 7 s on 4 vCPUs (AMD EPYC).", "Our DFT code, r²SCAN DFPT Γ-point phonons, permittivity and Born charges with their ground state (10 atoms, 121 k-points, 256-point k-mesh for the density and further k-points of its own for the field's response): 18 s on 16 vCPUs (AMD EPYC).", "pydefect, finite-size charge corrections, 10 runs: 2 to 3 s each on 4 vCPUs (Intel Xeon), summing to 21 s.", "Its runs, timed or not, include those on the perfect crystal, and any on an element, but not those behind its hull of competing phases."]}}